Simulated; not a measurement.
{"formula": "Ca2LaAg2Al7", "space_group": "R-3m", "property": "plasma frequency and Fermi velocity", "method": {"name": "r²SCAN", "program": "The DFT code and BoltzTraP2 26.3.1", "known_error": "In our tests on 28 metals, its plasma frequencies missed the measured ones by 13% in the median and were mostly too high, most of all in the magnets Fe and FeSn, at 1.7 and 2.6 times the measured."}, "notes": ["BoltzTraP2 interpolated the bands from 98 irreducible k-points. The sums over the Fermi surface are at 300 K, without spin–orbit coupling. The plasma frequency is Drude's, unscreened. All electrons are taken to have one mean free path λ, which isn't calculated. Correlations that make electrons heavier are left out."], "values": {"plasma_frequency_eV": 3.95, "rms_fermi_velocity_1e5_m_per_s": 5.47, "resistivity_times_mean_free_path_1e-16_ohm_m2": 19.0, "lowest_plasma_frequency_eV": 2.89, "highest_plasma_frequency_eV": 4.38, "resistivity_times_mean_free_path_along_best_axis_1e-16_ohm_m2": 15.5, "resistivity_times_mean_free_path_along_worst_axis_1e-16_ohm_m2": 34.7}, "structure": {"cell": {"a": 5.635, "c": 26.812}, "sites": [["Ca", "6c", 0, 0, 0.1428], ["La", "3a", 0, 0, 0], ["Ag", "6c", 0, 0, 0.3358], ["Al", "3b", 0, 0, 0.5], ["Al", "18h", 0.1635, 0.8365, 0.2508]], "relaxed_in": "r²SCAN", "starting_structure": "a calculated one from the Open Quantum Materials Database"}, "ground_state": {"method": "r²SCAN", "program": "dft", "energy_above_hull_meV_per_atom": 7, "magnetic_order": "none"}, "notes_on_the_results": {"notes": ["The plasma frequency is 4.38 eV in the ab plane and 2.89 along c, with a root mean square of 3.95. On their own k-mesh, these sums have 0.41 states per eV and atom at the Fermi level.", "The resistivity times λ is 15.5 × 10⁻¹⁶ Ω m² in the ab plane and 34.7 along c, with a harmonic mean of 19.0."]}, "run_times": {"this_property": ["r²SCAN single point with band energies (12 atoms, 196 k-points, bands at 40 k-points): 19 s on 4 vCPUs (AMD EPYC).", "r²SCAN single point with band energies, 2 runs (12 atoms, 196 k-points): 9 s (bands at 98 k-points) and 20 s (bands at 320 k-points) on 16 vCPUs (AMD EPYC).", "BoltzTraP2, band interpolation and Boltzmann transport, 2 runs (12 atoms, 6 bands): 5 s (40 irreducible k-points) and 5 s (98 irreducible k-points) on 4 vCPUs (AMD EPYC).", "Together these used 9.7 vCPU-minutes."]}}